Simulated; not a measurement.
{"formula": "CoRhGa2", "space_group": "Fm-3m", "property": "altermagnetism and spin splitting", "method": {"name": "r²SCAN", "program": "dft", "known_error": "Its classing of a given order agreed with a second analysis for all 137 antiferromagnets in our tests, so it is as sure as the calculated order and structure."}, "notes": ["The remaining notes are on the crystal's structure and ground state.", "r²SCAN puts the magnetic metals Cr, Fe and Co too low in energy beside many of their compounds, so one that has been made can seem unstable, most of all where that element is among its competing phases.", "r²SCAN can give a metal moments that are too large, or that the real one lacks, and can choose the wrong order."], "caution": "The crystal's structure or ground state is in some doubt; see the notes after the results.", "structure": {"cell": {"a": 5.894}, "sites": [["Co", "4a", 0, 0, 0], ["Rh", "4b", 0.5, 0.5, 0.5], ["Ga", "8c", 0.25, 0.25, 0.25]], "relaxed_in": "r²SCAN", "starting_structure": "a calculated one from the Alexandria database"}, "values": {"is_altermagnet": false, "largest_spin_moment_within_a_sphere_μB": 1.2}, "ground_state": {"method": "r²SCAN", "program": "dft", "energy_above_hull_meV_per_atom": 12, "magnetic_order": "antiferromagnetic"}, "notes_on_the_results": {"notes": ["In the calculated order, spins are opposed in 2/3 of the Co–Co pairs at 4.17 Å and in none at 5.89 Å. The real crystal's pattern can be another.", "It isn't an altermagnet, since a translation takes one spin's atoms to the other's, which makes the two spins' bands the same at every k-point. None of the orders that were searched is one.", "The remaining notes are on the crystal's structure and ground state.", "Another structure of this formula, one from Alexandria in space group P4/mmm, lies 5 meV per atom below the crystal."]}}